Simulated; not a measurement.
{"formula": "Ge2ON2", "space_group": "Cmc2_1", "property": "relaxed structure and formation energy", "method": {"name": "r²SCAN", "program": "dft", "known_error": "On compounds other than oxides and halides in our tests, it missed measured formation enthalpies by 0.06 eV per atom and volumes by 1.6% on average. Its competing phases and elements may have used any of our builds. Put on one zero, their energies agreed within 0.13 meV per atom in nine of ten, but about one magnetic run in fifty ended in another state."}, "notes": ["A learned potential took the relaxation's first steps, and DFT finished it. No distortion of lower symmetry was looked for, except any that an order of spins or orbitals brings, so the crystal may be unstable against one.", "The hull is built from a list of measured and predicted phases of these elements, in the same method. Most of those were relaxed by a learned potential and then loosely by DFT, which in a few left the potential's cell as it was.", "A label such as Ge1 counts that element's sites, in the structure's order.", "A crystal with this formula and space group has been made, but this one began from another, predicted structure, and needn't have the same arrangement of atoms.", "The formation energy is relative to diamond Ge, O₂ molecules and N₂ molecules.", "The gap in r²SCAN is typically 20 to 30% too narrow, by our tests."], "caution": "Some of these results are doubtful; see the notes after them.", "structure": {"cell": {"a": 3.063, "b": 17.633, "c": 4.84}, "sites": [["Ge", "4a", 0, 0.0574, 0], ["Ge", "4a", 0, 0.2912, 0.3066], ["O", "4a", 0, 0.0337, 0.3534], ["N", "4a", 0, 0.227, 0.6127], ["N", "4a", 0, 0.3901, 0.4238]], "relaxed_in": "r²SCAN", "before_relaxation": {"source": "a calculated one from the Alexandria database", "space_group": "Cmc2_1", "cell": {"a": 3.098, "b": 17.856, "c": 5.031}, "sites": [["Ge", "4a", 0, 0.0565, 0], ["Ge", "4a", 0, 0.2882, 0.3717], ["O", "4a", 0, 0.0324, 0.3443], ["N", "4a", 0, 0.2373, 0.6972], ["N", "4a", 0, 0.3906, 0.4298]]}}, "values": {"formation_energy_eV_per_atom": -0.626, "energy_above_hull_meV_per_atom": 34, "cohesive_energy_eV_per_atom": 4.66, "band_gap_eV": 3.08, "gap_is_direct": true, "least_direct_gap_eV": 3.08, "density_g_per_cm3": 4.81, "volume_Å3_per_atom": 13.07, "magnetic_order": "none", "dimensions_of_bonding": 3, "is_polar": true, "nearest_neighbours_Å": {"Ge–O": 1.76, "Ge–N": 1.83}, "neighbours": {"Ge1": "2 O at 1.76 Å and 2 N at 1.83 Å [GeO₂N₂ tetrahedron, angles 100 to 114°]", "Ge2": "4 N (3 at 1.83 and 1 at 1.86 Å) [GeN₄ tetrahedron, angles 108 to 114°]", "O": "2 Ge at 1.76 Å (128° apart)", "N1": "3 Ge (2 at 1.83 and 1 at 1.86 Å)", "N2": "3 Ge at 1.83 Å"}, "shortest_distances_of_other_pairs_Å": {"Ge–Ge": 3.06}, "lowest_mixture_of_other_formulas": [{"formula": "Ge3N4", "space_group": "P6_3/m", "share_of_atoms": 0.7, "formation_energy_eV_per_atom": -0.164, "structure_is_from": "the Materials Project"}, {"formula": "GeO2", "space_group": "P4_2/mnm", "share_of_atoms": 0.3, "formation_energy_eV_per_atom": -1.818, "structure_is_from": "the Materials Project"}], "energy_above_that_mixture_meV_per_atom": 34}, "measured": ["Measured: volume 13.68 Å³/atom (diffraction)."], "notes_on_the_results": {"notes": ["The crystal's relaxation moved far from the starting structure.", "Through its 2 O and 2 N, Ge1 shares corners with 6 Ge (Ge–N/O–Ge 114 to 128°). Through its 4 N, Ge2 shares corners with 8 Ge (Ge–N–Ge 114 to 123°).", "Another structure of this formula, a measured one (COD 1001224) in space group Cmc2_1 too but with its atoms arranged differently, lies 30 meV per atom below the crystal. That structure has a formation energy of −0.655 eV per atom and 13.8 Å³ per atom, and is listed with 10 atoms in its primitive cell. On its own mesh of k-points, that structure's gap is 3.4 eV in r²SCAN.", "No moments survive from a start with parallel spins.", "The band gap is direct, at Γ."]}, "run_times": {"relaxation_and_ground_state": ["The learned potential PET-MAD, first guess at the structure, which DFT may not use (10 atoms): 15 s on 4 vCPUs (AMD EPYC).", "r²SCAN single point, 2 runs (10 atoms): 12 s (80 k-points, spin-polarised) and 14 s (336 k-points) on 4 vCPUs (AMD EPYC).", "r²SCAN relaxation (10 atoms, 80 k-points, 8 steps): 16 s on 4 vCPUs (AMD EPYC).", "r²SCAN single point with band energies, 2 runs (10 atoms, 80 k-points): 6 s (bands at 4 k-points) and 16 s (bands at 118 k-points) on 4 vCPUs (AMD EPYC).", "Together these used 5.3 vCPU-minutes."]}}